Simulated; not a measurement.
{"step": "MoH(Cp)* → Mo(Cp)* + H*", "abbreviations": {"Cp": "cyclopentadienyl, C5H5"}, "face": "Mo(321)", "about": "Part of a network of reactions for the thermal atomic layer deposition of Mo on itself. The slab was cut from the crystal at rev-vdW-DF2's lattice (a = 3.149 Å), and is 8.2 Å thick, with its lowest 45% of atoms held. It has narrow (110) terraces, between close-packed steps. In rev-vdW-DF2's tests of this slab with Cl, CO and an adatom, a finer k-mesh than the energies' moved an energy of adsorption by up to 0.02 eV (0.9%), a wider cell (where the site was the same) by 0.010 eV (0.5%), and more held layers by 0.007 eV (0.4%), where the percentages are of those energies' mean size.", "method": "Plane-wave PAW DFT in our DFT code. rev-vdW-DF2 made the structures and vibrations, from starts that learned potentials proposed, and r²SCAN+rVV10, optB88-vdW and RPBE are single points on those structures. optB88-vdW is close kin to rev-vdW-DF2, so their agreement shows little, and RPBE has no dispersion, so it binds large fragments too weakly. A star marks what is adsorbed. Each fragment is alone in its cell on a clean face, where a film that grows is crowded and rough. Energies are electronic, with no zero-point energy unless they say so. The slab is Mo66, with its lowest 30 atoms held, in a cell of 1.11 nm² by 25 Å, with a dipole correction. Its k-mesh is 2×2 shifted for structures and 3×3 for energies, which are extrapolated from a Gaussian smearing of 0.2 eV. Each energy had a search for lower electronic states. rev-vdW-DF2's also tested for a magnet, and the other methods have spin only where it found one. Wavenumbers are with the slab held still, so by the reduced mass the stretch of a bond to one of its atoms is too low, by up to about half where that atom is much the lighter. Reactants and products are each at their lowest found, and apart, from runs that aren't among those timed here. Atoms count as bonded within 1.22 times the sum of their covalent radii plus 0.1 Å, and hollows of different stacking aren't told apart.", "search": "The learned potential PET-MAD began 18 scans and 40 guesses with the bonds half made, and refined the lowest, which it also tried at 24 other places. Another learned potential climbed from 32 copies of the lowest tops. DFT tried 1 of the lowest paths, and a lower one may exist. Moves between sites and conformers are taken to be faster than the step. One calculator jumped between all these structures, which is the likely cause of any warning on its trajectory's energy.", "known_errors": ["Against 15 barriers of small molecules on Ru, Rh, Ir and NiAl, derived from measurements (three are those of functionals that match molecular beams, one of them RPBE), the mean absolute error was 0.41 eV (46% of the mean size) in rev-vdW-DF2, 0.50 (55%) in r²SCAN+rVV10, 0.35 (39%) in optB88-vdW and 0.16 (18%) in RPBE. On average rev-vdW-DF2 put the 7 from the gas 0.56 eV (77%) too low, the 5 splittings on the surface 0.29 eV (31%) too low and the 3 recombinations 0.28 eV (22%) too high. In rev-vdW-DF2, 29 differences between them of over 0.2 eV (0.87 on average) were 58% off, and 86% had the right sign. So rev-vdW-DF2 missed our pass mark (0.2 eV and 25%, with differences under 50% off and 85% right in sign). RPBE met it. Trends between faces are barely tested. No measured case had a halogen, a precursor or a large ligand, or was on Mo or a silicide.", "In all 26 whole reactions that were checked against tabulated enthalpies (of metal halides, carbonyls and RuO₄), all four methods put the way from the gaseous precursor to the film too far uphill, by a mean 1.6 to 1.9 eV a molecule (47% to 57% of the mean size). Their spread doesn't show this error, and how it's shared among the steps is unknown.", "A random 162 steps were searched again on PET-MAD alone, about three times as hard and from another seed. In rev-vdW-DF2 its top was over 0.1 eV lower (about 14% of a typical barrier) in 24, and that much higher in 11. Only 10 of the lower ones were converged saddles that lead to the products, and those were at most 0.5 eV lower.", "As a test of the program alone, VASP made r²SCAN+rVV10 single points on the same structures for 1099 steps of smaller fragments without spin. Its barriers differed from our DFT code's by a mean 0.004 eV (0.6% of their mean size), and by at most 0.03."], "outcome": "The top is a saddle that was converged on DFT's forces, with a negative curvature along its mode. DFT relaxations from its two sides gave the structures before and after it. Those could stop at 0.05 eV/Å, so either may be a shelf and no true minimum.", "top_above_the_reactants_eV": {"rev-vdW-DF2": 0.18, "r²SCAN+rVV10": 0.18, "optB88-vdW": 0.18, "RPBE": 0.16, "range": "0.02 eV, 11% of their mean size (0.00 eV without RPBE)"}, "reaction_energy_eV": {"rev-vdW-DF2": -0.07, "r²SCAN+rVV10": -0.07, "optB88-vdW": -0.09, "RPBE": -0.11, "range": "0.04 eV, of values near zero (0.02 eV without RPBE)", "signs": "agree"}, "rates": {"about": "By transition-state theory, at kT/h over the highest in free energy of the top and the two sides, with no tunnelling, diffusion or count of equivalent paths. Where two fragments meet, a constant is per site, and is to be multiplied by both coverages. The adsorbate's atoms vibrate harmonically on a rigid slab, with imaginary modes and those under 50 cm⁻¹ raised to that, which understates the entropy of what is loosely bound.", "°C": [200, 300, 400], "forward": {"rev-vdW-DF2_zero_point_change_to_the_top_eV": -0.07, "rev-vdW-DF2_prefactor_over_the_top_at_300_°C_per_s": "1.5e+13", "log10_rate_constant_per_s": {"rev-vdW-DF2": [12.0, 12.2, 12.4], "r²SCAN+rVV10": [11.9, 12.2, 12.4], "optB88-vdW": [12.0, 12.2, 12.4], "RPBE": [12.2, 12.4, 12.6], "range": [0.3, 0.2, 0.2], "range_without_RPBE": [0.1, 0.0, 0.0]}}, "backward": {"rev-vdW-DF2_zero_point_change_to_the_top_eV": -0.06, "rev-vdW-DF2_prefactor_over_the_top_at_300_°C_per_s": "9.8e+12", "log10_rate_constant_per_s": {"rev-vdW-DF2": [11.0, 11.4, 11.7], "r²SCAN+rVV10": [10.9, 11.3, 11.6], "optB88-vdW": [10.8, 11.2, 11.5], "RPBE": [10.8, 11.2, 11.5], "range": [0.2, 0.2, 0.2], "range_without_RPBE": [0.2, 0.2, 0.2]}}}, "in_rev-vdW-DF2": {"apart": {"MoH(Cp)*": "Mo to 6 Mo; C to 1 Mo (×2); C to 3 Mo (×2); H to 1 Mo (×3)", "Mo(Cp)*": "Mo to 6 Mo; C to 1 Mo (×2); C to 3 Mo (×2); H to 1 Mo (×2)", "H*": "H to 2 Mo"}, "along_the_path": {"before": {"eV_against_the_top_on_the_structures_mesh": -0.17, "parting_Mo1–H12_Å": 1.92, "bonded": "Mo to 6 Mo; C to 1 Mo (×2); C to 3 Mo (×2); H to 1 Mo (×3)"}, "top": {"eV_against_the_top_on_the_structures_mesh": 0.0, "parting_Mo1–H12_Å": 2.37, "bonded": "Mo to 6 Mo; C to 1 Mo (×2); C to 3 Mo (×2); H to 1 Mo (×3)"}, "after": {"eV_against_the_top_on_the_structures_mesh": -0.25, "parting_Mo1–H12_Å": 3.59, "bonded": "Mo to 6 Mo; C to 1 Mo (×2); C to 3 Mo (×2); H to 1 Mo (×2); H to 2 Mo"}}, "at_the_top": {"bonds_to_the_slab_Å": {"Mo1–Mo(s)": [2.49, 2.65, 2.67, 2.95, 2.96, 3.01], "C2–Mo(s)": [2.29], "C6–Mo(s)": [2.25], "C8–Mo(s)": [2.36, 2.4, 2.46], "H9–Mo(s)": [2.12], "C10–Mo(s)": [2.38, 2.39, 2.47], "H11–Mo(s)": [2.13], "H12–Mo(s)": [1.85]}, "own_bonds_Å": {"Mo1–C2": 2.48, "Mo1–C4": 2.18, "C2–C4": 1.46, "Mo1–C6": 2.61, "C4–C6": 1.45, "C6–C8": 1.51, "C2–C10": 1.52, "C8–C10": 1.54}, "bader_charge_e": -1.41, "bader_charges_e": {"Mo1": 0.43, "C2": -0.28, "C4": -0.21, "C6": -0.26, "C8": -0.39, "C10": -0.4}, "work_function_eV": {"clean": 4.45, "with_it": 4.04}, "d_band_centre_of_the_bonded_atoms_when_clean_eV": -0.2, "largest_move_of_a_slab_atom_Å": 0.16, "wavenumbers_cm-1": "565i 122 126 164 181 210 249 267 277 361 368 514 525 636 687 694 768 806 826 836 912 976 992 1012 1043 1065 1130 1204 1260 1273 1433 2535 2547 2973 2984 3058", "structure_Å": "Mo1 0.00 0.00 0.78; C2 -0.63 2.27 1.55; H3 0.07 3.01 1.97; C4 -0.97 1.12 2.38; H5 -0.61 1.00 3.41; C6 -2.26 0.65 1.92; H7 -2.88 0.02 2.57; C8 -2.92 1.70 1.05; H9 -3.82 2.17 1.57; C10 -1.85 2.78 0.80; H11 -2.20 3.78 1.23; H12 0.52 -2.26 1.28; Mo(s) -0.87 0.24 -1.53; Mo(s) 1.18 -1.61 -1.48; Mo(s) 0.08 2.62 -0.60; Mo(s) 2.08 0.78 -0.70; Mo(s) -0.87 -2.39 0.06; Mo(s) -2.82 -0.49 0.06; Mo(s) -2.84 2.15 -1.37; Mo(s) -5.01 1.36 0.00; Mo(s) -1.87 4.64 -0.69"}}, "run_times": ["a search for a fragment's poses with the learned potential PET-MAD (78 atoms): 487 s on 16 vCPUs (AMD EPYC).", "a search for a step's saddles with the learned potential PET-MAD (78 atoms): 613 s on 16 vCPUs (AMD EPYC).", "rev-vdW-DF2 search for a saddle and its ends in our DFT code, with the learned potential PET-MAD choosing the steps (78 atoms): 430 s on 16 vCPUs (AMD EPYC).", "rev-vdW-DF2 relaxation of a slab in our DFT code (66 atoms): 29 s on 16 vCPUs (AMD EPYC).", "rev-vdW-DF2 single point on a slab in our DFT code, with a search for lower electronic states, 3 runs (66 to 78 atoms): 16 to 1,221 s each on 16 vCPUs (AMD EPYC, Intel Xeon).", "r²SCAN+rVV10 single point on a slab in our DFT code, with a search for lower electronic states, 2 runs (66 to 78 atoms): 117 to 198 s each on 16 vCPUs (AMD EPYC).", "optB88-vdW single point on a slab in our DFT code, with a search for lower electronic states, 2 runs (66 to 78 atoms): 36 to 89 s each on 16 vCPUs (AMD EPYC, Intel Xeon).", "RPBE single point on a slab in our DFT code, with a search for lower electronic states, 2 runs (66 to 78 atoms): 34 to 60 s each on 16 vCPUs (AMD EPYC).", "searches for saddles and their ends with a learned potential, and not DFT (78 atoms): 16 s on one shared H100.", "rev-vdW-DF2 force constants of an adsorbate by finite differences in our DFT code, 2 runs (78 atoms): 618 to 1,058 s each on 16 vCPUs (AMD EPYC, Intel Xeon)."]}